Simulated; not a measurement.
{"formula": "NaCeP2Se6", "space_group": "P2_1/c", "property": "relaxed structure and ground state", "method": {"name": "optB88-vdW", "program": "VASP 6.6.1", "in_general": "The crystal is relaxed with density functional theory in VASP, a plane-wave PAW code, using optB88-vdW, a nonlocal van der Waals functional, with spin. DFT starts from a learned potential's guess (PET-MAD or PET-OMat) where that lies near the starting structure, and from the starting structure too where the guess goes far. A few collinear magnetic orders are tried wherever a moment survives, and the relaxation keeps the starting symmetry unless such an order lowers it. All this is at 0 K, for perfectly ordered crystals, without zero-point energy, spin–orbit coupling or a Hubbard U. VASP gives the energies, forces and stresses, and our own optimiser moves the atoms and the cell, with the stress corrected for the finite cutoff.", "caveats": ["A partly filled f shell can have several states, which VASP didn't search, so this one may not be the lowest. We haven't tested this functional against measurements on such crystals."]}, "notes": ["Ce's 4f electrons are in the valence. Functionals often place such levels poorly, and we haven't tested optB88-vdW on them.", "A partly filled f shell can have several states, which VASP didn't search, so this one may not be the lowest. We haven't tested this functional against measurements on such crystals."], "caution": "Some of these results are doubtful; see the notes after them.", "values": {"volume_Å3_per_atom": 25.7, "density_g_per_cm3": 4.52, "formation_energy_eV_per_atom": -0.767, "band_gap_eV": 0.3, "least_direct_gap_eV": 0.3, "magnetic_order": "ferromagnetic", "net_spin_moment_μB_per_formula_unit": 1.0, "largest_atomic_spin_moment_μB": 1.0}, "structure": {"cell": {"a": 12.2, "b": 7.719, "c": 11.749, "beta": 111.72}, "sites": [["Na", "4e", 0.1428, 0.1073, 0.3761], ["Ce", "4e", 0.3429, 0.6067, 0.5875], ["P", "4e", 0.1911, 0.6135, 0.2458], ["P", "4e", 0.3187, 0.0997, 0.7472], ["Se", "4e", 0.0821, 0.5009, 0.3401], ["Se", "4e", 0.1119, 0.7053, 0.0531], ["Se", "4e", 0.203, 0.2049, 0.1233], ["Se", "4e", 0.3093, 0.6767, 0.853], ["Se", "4e", 0.4065, 0.1981, 0.9385], ["Se", "4e", 0.4503, 0.5285, 0.182]], "relaxed_in": "optB88-vdW", "starting_structure": "a measured one from the Crystallography Open Database", "before_relaxation": {"space_group": "P2_1/c", "cell": {"a": 12.142, "b": 7.698, "c": 11.74, "beta": 111.55}, "sites": [["Na", "4e", 0.1402, 0.1071, 0.3767], ["Ce", "4e", 0.3431, 0.6059, 0.5885], ["P", "4e", 0.1934, 0.6123, 0.249], ["P", "4e", 0.3186, 0.0991, 0.7478], ["Se", "4e", 0.0863, 0.5017, 0.3432], ["Se", "4e", 0.1132, 0.7015, 0.0594], ["Se", "4e", 0.2031, 0.2074, 0.1269], ["Se", "4e", 0.3101, 0.6794, 0.8541], ["Se", "4e", 0.4062, 0.1951, 0.9365], ["Se", "4e", 0.4485, 0.5257, 0.182]]}}, "measured": ["Measured at an unlisted temperature: a = 12.142 Å, b = 7.698 Å, c = 11.740 Å and β = 111.55° (Aitken et al., Inorganic Chemistry, 2001; COD 4317421). The relaxed volume is 0.7% larger. In the measured cell, the relaxed fractional coordinates put every atom within 0.08 Å of its measured place."], "notes_on_the_results": {"notes": ["Relaxed NaCeP₂Se₆: space group P2_1/c, 40 atoms in the primitive cell, 25.70 Å³ per atom, 4.52 g/cm³", "Neighbours: Na has 8 Se at 3.07 to 3.58 Å [1 more Se at 4.26 Å]. Ce has 9 Se at 3.06 to 3.52 Å. P1 and P2 have 3 Se at 2.20 to 2.25 Å and 1 P at 2.26 Å. Se1 has 1 P at 2.20 Å, 2 Na at 3.08 and 3.12 Å and 1 Ce at 3.52 Å. Se2 and Se3 have 1 P at 2.21 to 2.22 Å, 1 Ce at 3.06 to 3.07 Å and 2 Na at 3.08 to 3.58 Å. Se4 and Se5 have 1 P at 2.22 to 2.24 Å, 1 Na at 3.07 to 3.38 Å and 2 Ce at 3.12 to 3.34 Å. Se6 has 1 P at 2.25 Å and 2 Ce at 3.12 and 3.13 Å. The shortest Ce–P distance is 3.75 Å and Na–P 3.79 Å.", "Formation energy: −0.767 eV per atom, from bcc Na (space group Im-3m), fcc Ce (space group Fm-3m), black P (space group Cmce; measured enthalpies usually start from red P or else from white P, which lies higher) and trigonal Se (space group P3_121).", "Magnetism: undecided, since the lowest states are too close to rank with confidence. One has opposed spins and no net moment, and the results here are for another, which is ferromagnetic, with a net moment of 1.00 μB per formula unit (μ₀M = 0.045 T). The pairs that Se bridges at over 140° are Ce–Se–Ce at 6.28 Å (153°). The moments within atomic spheres, whose radii are about 0.4 of each atom's shortest bond and so grow with it, are Ce 1.00 μB.", "This is the lowest state found from eight collinear starts. On the structure relaxed from parallel spins, rougher runs with fewer k-points give the states these energies in meV per Ce, by the share of Ce–Ce pairs that are opposed: none at 5.24 Å, none at 5.77 Å, none at 6.28 Å and all at 8.01 Å, −0.2; parallel, 0; none at 5.24 Å, half at 5.77 Å, half at 6.28 Å and none at 8.01 Å, +0.1; all at 5.24 Å, none at 5.77 Å, all at 6.28 Å and all at 8.01 Å, +0.4. The differences below zero are too small for those runs to tell, and weren't followed up. The list leaves out further states, from +0.5 up.", "Band gap (optB88-vdW): 0.30 eV, direct, at a point near k = (0, 0.33, 0). Both edges belong to the majority spin. The valence bands are as high at a point near k = (0.5, 0.17, 0), to within 0.01 eV. Here k is in the reciprocal axes of the conventional cell."]}, "run_times": {"this_calculation": ["The learned potential PET-MAD, first guess at the structure, which DFT may not use (40 atoms): 13 s on 4 vCPUs (Intel Xeon).", "VASP, optB88-vdW single point, 14 runs: from 3.2 min (40 atoms, 12 k-points, light settings) to 59 min (80 atoms, 6 k-points, spin-polarised, light settings) on 32 vCPUs, summing to 4.0 h.", "The learned potential PET-OMat, finite-difference Hessian to precondition DFT's relaxation (40 atoms): 13 s on 4 vCPUs (AMD EPYC).", "VASP, optB88-vdW relaxation (40 atoms, 12 k-points, spin-polarised, 6 steps): 57 min on 32 vCPUs (AMD EPYC).", "VASP, optB88-vdW single point with band energies (40 atoms, 24 k-points, bands at 95 k-points, spin-polarised): 50 min on 32 vCPUs (Intel Xeon).", "Together these used 185 vCPU-hours."]}}